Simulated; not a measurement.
{"formula": "Y2CrS4", "space_group": "Pca2_1", "property": "refractive index and optical absorption", "method": {"name": "r²SCAN by independent particles, moved to HSE06's gap, without excitons, local fields, phonons or spin–orbit coupling", "program": "dft", "known_error": "We have no test on magnets, and in our tests on 54 other crystals with direct gaps over 1.2 eV, it missed the refractive index measured below the gap by 3% on average."}, "notes": ["HSE06 can open a false gap in a magnetic chalcogenide, pnictide or intermetallic compound of V, Cr, Fe, Co or Ni that is really a metal, or make a real gap far too wide: in one of our tests three times the measured one.", "The onsets share the error of HSE06's gap. In our tests on 44 magnetic insulators of 3d metals, HSE06 missed the measured gap, mostly an edge of absorption, by 0.7 eV on average, and was usually too wide.", "The remaining notes are on the crystal's structure and ground state.", "r²SCAN can choose the wrong magnetic order, or give one to a crystal that really has none.", "r²SCAN puts the magnetic metals Cr, Fe and Co too low in energy beside many of their compounds, so this crystal's energy above the hull may be too high."], "caution": "Some of these results are doubtful; see the notes after them.", "values": {"refractive_index_at_long_wavelengths": 2.71, "electronic_permittivity": 7.34, "refractive_index_at_589_nm": 3.0, "refractive_index_at_589_nm_by_polarisation": {"along a": 3.72, "along b": 2.56, "along c": 2.82}, "birefringence_at_long_wavelengths": 0.295, "birefringence_at_589_nm": 1.169, "abbe_number": null, "onset_of_direct_absorption_at_1_per_μm_eV": 1.61, "onset_above_band_gap_eV": 0.3, "onset_of_direct_absorption_at_10_per_μm_eV": 1.89, "direct_absorption_at_589_nm_per_μm": 19, "efficiency_of_an_ideal_solar_cell_0.5_μm_thick_by_direct_absorption_percent": 25.5}, "structure": {"cell": {"a": 12.625, "b": 7.542, "c": 12.552}, "sites": [["Y", "4a", 0.1083, 0.112, 0], ["Y", "4a", 0.1277, 0.6136, 0.3606], ["Y", "4a", 0.1359, 0.3628, 0.6917], ["Y", "4a", 0.135, 0.863, 0.6953], ["Cr", "4a", 0.1113, 0.6124, 0.9922], ["Cr", "4a", 0.127, 0.1148, 0.3643], ["S", "4a", 0.0083, 0.1145, 0.8078], ["S", "4a", 0.0265, 0.6129, 0.5548], ["S", "4a", 0.0288, 0.6155, 0.8173], ["S", "4a", 0.0524, 0.1149, 0.5466], ["S", "4a", 0.2086, 0.1115, 0.189], ["S", "4a", 0.2108, 0.6137, 0.1623], ["S", "4a", 0.2251, 0.8505, 0.9157], ["S", "4a", 0.2408, 0.3476, 0.9084]], "relaxed_in": "r²SCAN", "starting_structure": "a calculated one from the Materials Project"}, "ground_state": {"method": "r²SCAN", "program": "dft", "energy_above_hull_meV_per_atom": 28, "magnetic_order": "antiferromagnetic"}, "notes_on_the_results": {"notes": ["Every transition is moved up by 0.94 eV, which makes the least direct gap 1.32 eV, as in HSE06. That is also its band gap.", "The transition across r²SCAN's least direct gap, at Γ, is weak: its Kane energy 2|p|²/m is 0.02 eV, as a mean over polarisations (0.00 along a, 0.05 along b and 0.00 along c). The first transition at that point whose mean Kane energy is 1 eV or more lies 2.36 eV higher.", "Some polarisation reaches 1 per μm at 1.57 eV, and at 1.86 eV all of them do, a spread of 0.29 eV. By axis, it is first reached at 1.82 eV along a, 1.57 eV along b and 1.60 eV along c.", "Up to 8 eV, the mean ε₂, smoothed by 0.1 eV, has peaks of 5.3 at 2.1 eV and 8.2 at 6.8 eV.", "Light of 589 nm lies above the direct gap, so the index there is the real part of a complex one, which we haven't tested and which can change fast with the wavelength. The mean index doesn't rise from 656 nm to 486, where it is 3.71 and 1.95, so it has no Abbe number.", "Sunlight (AM1.5G) offers 35.5 mA/cm² above the band gap of 1.32 eV, of which a film 500 nm thick on a mirror, with no reflection at its front, absorbs 27.4. With only the radiative loss of a perfect absorber with that gap, a film's efficiency would be 25.5%. That is as uncertain as the absorption near the edge.", "The shift exceeds the gap that it corrects, so the strength of the absorption near the edge is uncertain. Where that absorption is strong, the index is uncertain too, even at long wavelengths. In a magnet one shift for all transitions is crude, and those within an ion's own shell, which colour many such crystals, are missing.", "The remaining notes are on the crystal's structure and ground state.", "Without a U, the gap in r²SCAN of a compound with moments on an open d shell can be several times too narrow."]}, "run_times": {"this_property": ["HSE06 single point with band energies (56 atoms, 4 k-points, bands at 6 k-points, spin-polarised): 4.2 min on 32 vCPUs (AMD EPYC).", "r²SCAN single point with independent-particle optics (56 atoms, 45 k-points, 344 empty bands, k·p interpolation between the k-points, spin-polarised): 1.8 h on 32 vCPUs (AMD EPYC).", "r²SCAN single point with independent-particle optics (56 atoms, 45 k-points, 1 k-point for the optics, 187 empty bands, spin-polarised): 8.8 min on 16 vCPUs (AMD EPYC).", "Together these used 62 vCPU-hours."]}}